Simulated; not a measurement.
{"film": "amorphous In–Ga–Zn oxide (In:Ga:Zn = 1:4:1)", "defect": "an oxygen vacancy", "method": "Plane-wave PAW DFT in VASP 6.6.1, with the potentials In_d, Ga_d_GW, Zn, O and H, at 450 eV, in a periodic amorphous cell of about 72 metal atoms, made self-consistent at the one k-point (¼, ¼, ¼). Each run begins with a rough one in PBEsol, which in a charged cell gives a BRMIX warning, as it starts from neutral atoms. Every run is a single point at a structure that r²SCAN relaxed in our DFT code, in a cell that a learned potential had quenched. A defect's structure is a minimum from a search about one site. It needn't be the lowest there, nor its charge the stable one. The cell has one defect for about 100 O, and a uniform background cancels any charge. Its O are matched to the perfect film's by the least movement, which also names any vacant site, and a distance from the defect is from the nearest of that site and its H. r²SCAN and LAK are meta-GGAs, and HSE06 is a screened hybrid. A hyperfine coupling, as ESR or ENDOR sees it, is between the cell's one unpaired electron and a nucleus, with the atoms at rest, scalar relativity and no spin–orbit coupling. It has an isotropic (Fermi contact) part and a dipolar one, and its principal values include both. The core's polarisation is included for O, and left out for the metals. The nuclear g-factors are 5.586 for ¹H, −0.758 for ¹⁷O, 1.231 for ¹¹⁵In, 1.344 for ⁶⁹Ga and 0.350 for ⁶⁷Zn, from PySCF's table. An atom's spin is that within its own sphere, so the atoms' spins add up to less than one, and H's small sphere holds only about 37% of a neutral H atom's. The spread is the share of the atoms over which the spin lies, by the participation ratio of their spins' sizes. The pattern's standard deviation is that in field of all the ESR lines together, resolved splittings included, from the couplings of all the cell's In, Ga and H, taken as those isotopes, over all directions, at a g of 2 and in a much greater field. It isn't one line's width, and where one nucleus gives most of it, ESR may see separate lines. In, Ga and Zn count as bonded to O within 2.65, 2.35 and 2.5 Å, and to H within 2.45, 2.2 and 2.25, and H to O within 1.3.", "film's_making": "The film is modelled by 8 cubic, periodic and stoichiometric cells of 174 atoms, with no surface and no hydrogen of their own. A learned potential cooled each from a melt, at 10 K/ps from 1,900 to 700 K, at no pressure. r²SCAN relaxed the cells to zero pressure, though a cube keeps a shear stress of about 1 GPa, and aged them: it put a vacancy (neutral, and +2) or a proton at each O, or a hydride beside each metal atom, relaxed, undid that and relaxed again, and kept any form that was over 0.04 eV lower with no O–O or metal–metal bond. A wider search can still find lower ones. A sputtered or ALD film isn't made so, and its structure may differ.", "known_errors": "Such a form is almost never the stable one, and many sites have none. Of about 2,100, 99% lay over the mean of the two neighbouring charges in HSE06, and a neutral H atom by 1.7 to 3.2 eV. In eight small radicals in r²SCAN, each element's largest principal values were on average within 3% of those of PySCF with all electrons. In another, whose spin lies in a p orbital of O, r²SCAN's isotropic part there was 50% too large, and HSE06's 4%. At a Zn with spin in its d shell, the core's term that is left out can exceed the isotropic coupling. In six defects' cells in r²SCAN, four k-points moved the largest isotropic coupling by at most 3%, though in three the gap closed, so a larger cell, which wasn't tried, might not hold the electron so. LAK's and HSE06's values are at r²SCAN's structure, and would differ at their own. No second code has repeated a film.", "lab_check": "Against the largest principal values at ten nuclei, of interstitial Zn in ZnSe, H in CaF₂, muonium in MgO and the radicals ZnH, GaO and InO, HSE06's median miss was 5%, with eight within 30%, which passes our bars of 15% and three quarters. r²SCAN's was 5%, and LAK's 6%. But the only Ga and In among them, in GaO and InO, were 46 and 68% too small in HSE06, 30 and 44% in r²SCAN, and 10 and 12% in LAK. We found no measured coupling of a vacancy, or in a film.", "series": "Hyperfine couplings: oxygen vacancies in amorphous In–Ga–Zn oxide (In:Ga:Zn = 1:4:1)", "cell": {"name": "cell 1, site 78, from a later search", "atoms_with_no_defect": "In12 Ga48 Zn12 O102", "side_Å": 12.91, "film's_density_g/cm³": 5.53}, "charge": "+1", "metals_about_the_vacant_site_in_the_perfect_film": "InGa2", "atoms_within_4_Å_of_the_defect_or_described_below,_by_their_numbers_in_this_cell,_xyz_in_Å": "the vacant site: 0.00 0.00 0.00; In 11: -1.44 -0.51 -0.50; Ga 39: 1.96 -1.62 0.60; O 130: -1.67 1.80 1.20; O 101: 1.50 -2.06 -1.15; O 72: 0.55 -2.14 1.73; O 138: -2.30 -1.10 1.39; O 83: 0.03 2.92 -0.84; Ga 17: -0.21 2.94 0.97; O 99: 3.06 -0.16 0.71; O 142: -2.77 0.79 -1.49; Zn 65: 1.54 -0.81 -2.76; O 143: 2.45 1.09 -1.88; O 165: -1.72 -2.43 -1.36; Ga 21: -1.12 -1.88 2.54; O 89: -0.32 -0.47 -3.39; O 85: 1.39 2.66 1.85; Ga 28: 1.73 2.76 -1.41; Ga 30: 3.86 0.26 -0.99; In 6: -3.45 2.21 0.00; In 9: -0.92 4.86 -1.19; Ga 14: -1.41 -4.12 -0.66", "electrons": "one more than O²⁻, OH⁻, H⁻ and H₂ need", "spin's_spread": {"r²SCAN": 0.023, "LAK": 0.023, "HSE06": 0.019}, "atom_with_the_most_spin_in_its_sphere": {"r²SCAN": "In 11", "LAK": "In 11", "HSE06": "In 11"}, "nuclei,_which_are_any_H_and_the_atoms_with_the_most_spin_or_contact_density": [{"nucleus": "¹¹⁵In of atom 11", "neighbours": "O at 2.11, 2.12 and 2.16 Å; nearest metal Ga at 3.35 Å", "from_the_defect_Å": 1.6, "in_the_perfect_film": "O at 2.05, 2.06, 2.07, 2.21 and 2.46 Å; nearest metal Ga at 3.18 Å", "moved_from_there_Å": 0.62, "spin_in_s,_p_and_d": {"r²SCAN": "0.213 0.091 -0.002", "LAK": "0.225 0.093 -0.006", "HSE06": "0.248 0.089 0.001"}, "isotropic_coupling_MHz": {"r²SCAN": 6768, "LAK": 6956, "HSE06": 7130}, "principal_values_MHz": {"r²SCAN": [6678, 6680, 6947], "LAK": [6858, 6860, 7148], "HSE06": [7035, 7036, 7318]}}, {"nucleus": "¹⁷O of atom 165", "neighbours_(and_how_many_O_each_metal_has)": "Ga at 1.86 Å (4 O), In at 2.12 Å (3 O), In at 2.17 Å (6 O)", "from_the_defect_Å": 3.28, "in_the_perfect_film": "Ga at 1.85 Å (4 O), In at 2.05 Å (5 O), In at 2.17 Å (6 O)", "moved_from_there_Å": 0.16, "spin_in_s,_p_and_d": {"r²SCAN": "0.007 0.047 0.000", "LAK": "0.006 0.049 0.000", "HSE06": "0.007 0.047 0.000"}, "isotropic_coupling_MHz": {"r²SCAN": -58.5, "LAK": -58.6, "HSE06": -62.7}, "principal_values_MHz": {"r²SCAN": [-49.0, -49.1, -77.5], "LAK": [-49.4, -49.6, -76.9], "HSE06": [-52.9, -53.1, -82.0]}}, {"nucleus": "¹⁷O of atom 142", "neighbours_(and_how_many_O_each_metal_has)": "Ga at 1.87 Å (4 O), In at 2.11 Å (3 O), In at 2.17 Å (5 O)", "from_the_defect_Å": 3.24, "in_the_perfect_film": "Ga at 1.86 Å (4 O), In at 2.06 Å (5 O), In at 2.15 Å (5 O)", "moved_from_there_Å": 0.15, "spin_in_s,_p_and_d": {"r²SCAN": "0.007 0.040 0.000", "LAK": "0.006 0.042 0.000", "HSE06": "0.007 0.041 0.000"}, "isotropic_coupling_MHz": {"r²SCAN": -60.3, "LAK": -59.5, "HSE06": -64.0}, "principal_values_MHz": {"r²SCAN": [-52.0, -52.5, -76.5], "LAK": [-51.4, -51.7, -75.3], "HSE06": [-55.4, -55.7, -81.0]}}, {"nucleus": "¹¹⁵In of atom 6", "neighbours": "O at 2.15, 2.17, 2.18, 2.19 and 2.20 Å; nearest metal Ga at 3.06 Å", "from_the_defect_Å": 4.1, "in_the_perfect_film": "O at 2.03, 2.07, 2.12, 2.15 and 2.26 Å; nearest metal Ga at 2.97 Å", "moved_from_there_Å": 0.23, "spin_in_s,_p_and_d": {"r²SCAN": "0.004 0.000 0.001", "LAK": "0.004 -0.001 0.001", "HSE06": "0.004 0.000 0.001"}, "isotropic_coupling_MHz": {"r²SCAN": 136, "LAK": 103, "HSE06": 109}, "principal_values_MHz": {"r²SCAN": [136, 136, 137], "LAK": [103, 103, 104], "HSE06": [108, 109, 110]}}, {"nucleus": "⁶⁹Ga of atom 14", "neighbours": "O at 1.84, 1.86, 1.86 and 1.87 Å; nearest metal Ga at 3.06 Å", "from_the_defect_Å": 4.41, "in_the_perfect_film": "O at 1.80, 1.84, 1.85 and 1.86 Å; nearest metal Ga at 3.02 Å", "moved_from_there_Å": 0.11, "spin_in_s,_p_and_d": {"r²SCAN": "0.003 0.001 0.001", "LAK": "0.002 0.001 0.001", "HSE06": "0.002 0.001 0.001"}, "isotropic_coupling_MHz": {"r²SCAN": 49.7, "LAK": 41.5, "HSE06": 45.2}, "principal_values_MHz": {"r²SCAN": [48.1, 48.4, 52.5], "LAK": [39.9, 40.1, 44.3], "HSE06": [43.6, 43.9, 48.2]}}, {"nucleus": "¹¹⁵In of atom 9", "neighbours": "O at 2.10, 2.14, 2.18, 2.19 and 2.28 Å; nearest metal Ga at 2.97 Å", "from_the_defect_Å": 5.08, "in_the_perfect_film": "O at 2.09, 2.11, 2.14, 2.22 and 2.25 Å; nearest metal Zn at 3.17 Å", "moved_from_there_Å": 0.24, "spin_in_s,_p_and_d": {"r²SCAN": "0.002 0.000 0.000", "LAK": "0.002 0.000 0.000", "HSE06": "0.002 0.000 0.000"}, "isotropic_coupling_MHz": {"r²SCAN": 64.5, "LAK": 48.3, "HSE06": 43.7}, "principal_values_MHz": {"r²SCAN": [64.1, 64.4, 65.0], "LAK": [47.8, 48.1, 49.0], "HSE06": [43.4, 43.6, 44.1]}}], "ESR_pattern's_standard_deviation_mT": {"whole": {"r²SCAN": 694.8, "LAK": 714.0, "HSE06": 731.8}, "without_the_nucleus_that_adds_most": {"r²SCAN": 17.1, "LAK": 13.0, "HSE06": 13.3}}, "run_times": ["r²SCAN single point with spin, and hyperfine couplings, in VASP (173 atoms): 2,220 s on 16 vCPUs (Intel Xeon).", "LAK single point with spin, and hyperfine couplings, in VASP (173 atoms): 3,837 s on 16 vCPUs (AMD EPYC).", "HSE06 single point with spin, and hyperfine couplings, in VASP (173 atoms): 3,904 s on 32 vCPUs (Intel Xeon)."]}